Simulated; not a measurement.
{"material": "amorphous Si₅₀H₃₃N₁₇ at 1.855 g/cm³", "nominal_atomic_percent": {"H": 33.0, "N": 17.0, "Si": 50.0}, "how_its_cells_were_made": "Learned potentials (NEPs) cooled 6 melts of about 129 atoms (starting temperature 2700 to 3400 K) at 6 to 24 K/ps, at the stated density. Of several coolings of each, the amorphous one of lowest energy was annealed by the learned potential PET-MAD. The amorphous ones were 4 from NEP89 and 2 from the NEP fitted to PBEsol. VASP, in r²SCAN+rVV10 without spin, then relaxed each glass's atoms at 0 K. Springs hindered gas molecules from forming while it was hot. The density is an input. So fast a quench leaves far more dangling bonds than a real film has, and the composition may really crystallise or unmix.", "cells": 6, "density": {"method": "It's an input.", "g_per_cm3": 1.85}, "pressure": {"method": "The static pressure at that density, in r²SCAN+rVV10 by our DFT code.", "known_error": "It was within 1.5 GPa of VASP's in 19 films. It depends on the quench, and isn't a prediction of a deposited film's stress.", "gpa": -0.7}, "thermal_conductivity": {"method": "Calculated by the harmonic theory of Allen and Feldman, in r²SCAN+rVV10 without spin, by our plane-wave PAW DFT code. That relaxed each cell's atoms again at its volume, to 0.003 eV/Å, and found its force constants by perturbation theory, at 500 eV and the k-point (¼, ¼, ¼). They were interpolated to 4×4×4 wavevectors, with the long-ranged forces of the Born charges. Those forces are left out in cells 1, 3, 4, 5 and 6, and the levels there are smeared by 0.05 eV. A mode's diffusivity sums its couplings to the others by the heat flux, and we gave that sum's delta function a Gaussian's standard deviation of 1.2 to 1.3 meV, which is four spacings of the lower half of the modes. The modes have Bose–Einstein statistics, and the structure is frozen at every temperature. Anharmonicity, the long free paths of sound waves, any electrons' heat and a film's interfaces are left out.", "known_error": "It failed its check, and can read far too low. For 17 films of silicon nitride, silicon and carbon at room temperature, it gave a median 0.7 of the measured value, and 0.4 to 1.0 for eight in ten. It told them apart no better than one constant does. Hydrogenated silicon came out at a third of the measured value, and a bulk diamond-like carbon at under a tenth. Three carbon films read 0.8 to 1.5 at room temperature, and 0.4 to 0.9 at 100 K.", "numerical_tests": "In tests on ten networks' cells, more k-points moved the value at 300 K by 1% or less, and the Born charges' forces by up to 3%. Twice the atoms raised silicon's by 11%. VASP's force constants, with our own sum, agreed within about 1% in one cell.", "at_300_k_w_per_m_k": 0.467, "its_standard_error_over_the_cells": 0.009, "by_cell_at_300_k_w_per_m_k": {"1": 0.491, "2": 0.468, "3": 0.477, "4": 0.485, "5": 0.43, "6": 0.451}, "thermal_diffusivity_at_300_k_mm2_per_s": 0.291, "by_temperature_w_per_m_k": {"100 K": 0.27, "150 K": 0.355, "200 K": 0.408, "250 K": 0.443, "300 K": 0.467, "400 K": 0.496, "500 K": 0.512, "600 K": 0.522}, "notes_on_the_results": {"cautions": ["Cell 4: Its response to a field was very uneven, or off by over 10% by the program's estimate, so it was run again without the field.", "Cell 5: Its response to a field was very uneven, or off by over 10% by the program's estimate, so it was run again without the field.", "Cell 6: Its response to a field was very uneven, or off by over 10% by the program's estimate, so it was run again without the field."]}}, "minimum_thermal_conductivity": {"method": "Cahill and Pohl's formula, for comparison, with the speeds of sound from Voigt's averages of VASP's r²SCAN+rVV10 elastic constants. For those a learned potential proposed how the ions follow a strain.", "known_error": "For 17 films, the value at 300 K was a median 0.75 of the measured one, and 0.55 to 1.5 for eight in ten. It told them apart no better than one constant does.", "longitudinal_and_transverse_speeds_km_per_s": [6.12, 3.62], "at_300_k_w_per_m_k": 1.0, "at_high_temperature_w_per_m_k": 1.2}, "thermodynamics": {"method": "Our harmonic sums over the same r²SCAN+rVV10 modes of our DFT code, at constant volume.", "known_error": "They weren't checked against measurements. They leave out anharmonicity, expansion, the glass transition and the configurational entropy.", "heat_capacity_j_per_g_k": {"100 K": 0.306, "150 K": 0.484, "200 K": 0.637, "250 K": 0.762, "300 K": 0.864, "400 K": 1.01, "500 K": 1.11, "600 K": 1.18}, "vibrational_entropy_at_300_k_j_per_k_and_mole_of_atoms": 13.6, "zero_point_energy_mev_per_atom": 129.0}, "vibrations": {"method": "Our sums over the same harmonic r²SCAN+rVV10 modes and Allen–Feldman diffusivities of our DFT code, with the cells pooled. A participation ratio is 1 where all atoms share a mode's energy equally.", "known_error": "They weren't checked against measurements. In four cells of various glasses, VASP's wavenumbers agreed within about 5 cm⁻¹ (root mean square). So small a cell describes the lowest band poorly, and overstates a localised mode's participation ratio.", "columns": ["per cent of the modes", "their mean diffusivity in mm²/s", "per cent of the conductivity at 300 K", "their mean participation ratio at Γ", "per cent of the infrared intensity at Γ, by the Born charges of cell 2"], "by_wavenumber_per_cm": {"0 to 200": [18.2, 0.541, 56.7, 0.32, 1.9], "200 to 400": [21.8, 0.293, 32.1, 0.33, 5.4], "400 to 600": [19.7, 0.105, 8.2, 0.19, 11.4], "600 to 800": [12.8, 0.051, 1.7, 0.09, 18.3], "800 to 1000": [13.4, 0.058, 1.2, 0.11, 40.0], "1000 to 1200": [2.3, 0.029, 0.1, 0.05, 6.0], "1200 to 1400": [0.3, 0.006, 0.0, 0.02, 0.4], "1400 to 1600": [0.5, 0.003, 0.0, 0.02, 0.8], "2000 to 2200": [5.9, 0.004, 0.0, 0.01, 9.0], "2200 to 2400": [3.3, 0.004, 0.0, 0.01, 3.2], "3200 to 3400": [0.1, 0.0, 0.0, 0.01, 0.0], "3400 to 3600": [1.3, 0.0, 0.0, 0.01, 3.4], "3600 to 3800": [0.2, 0.0, 0.0, 0.02, 0.1]}}, "run_times": ["r²SCAN+rVV10 relaxation, perturbation theory and Allen–Feldman sums in our DFT code, 5 runs (128 to 132 atoms): 1,746 to 2,112 s each on 16 vCPUs (AMD EPYC).", "r²SCAN+rVV10 relaxation, perturbation theory with a field and Allen–Feldman sums in our DFT code, 4 runs (128 to 132 atoms): 1,936 to 2,155 s each on 16 vCPUs (AMD EPYC)."]}